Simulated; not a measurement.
{"formula": "Cu4Ge3SiO12", "space_group": "Pmm2", "property": "band gap and magnetic moments under pressure", "method": {"name": "r²SCAN+rVV10, from cells of slightly less and more volume with the shape and atoms relaxed, at 0 K", "program": "dft", "known_error": "In our tests of r²SCAN on nine mostly stiff crystals without moments, the gap's dE/d ln V was on average 1.0 eV from the measured one and its dE/dP 7 meV per GPa, though a soft crystal's error per GPa can be many times that, and those tests say nothing of a magnet's slopes."}, "notes": ["Its molecules, chains or layers are only weakly bound to one another, so the modulus, and any slope per GPa, is rough.", "The remaining notes are on the crystal's structure and ground state.", "Without a U, the gap in r²SCAN+rVV10 of a compound with moments on an open d shell can be several times too narrow.", "r²SCAN+rVV10 can choose the wrong magnetic order, or give one to a crystal that really has none."], "values": {"gap_slope_with_pressure_meV_per_GPa": -29.1, "gap_slope_with_log_volume_eV": 1.37, "least_direct_gap_slope_with_log_volume_eV": null, "log_moment_slope_with_log_volume": -0.01, "hydrostatic_bulk_modulus_GPa": 47.1}, "structure": {"cell": {"a": 2.917, "b": 16.569, "c": 4.795}, "sites": [["Cu", "2g", 0, 0.1254, 0], ["Cu", "2g", 0, 0.3768, 0.0041], ["Ge", "1c", 0.5, 0, 0.4341], ["Ge", "2h", 0.5, 0.2514, 0.5687], ["Si", "1d", 0.5, 0.5, 0.4133], ["O", "1a", 0, 0, 0.6448], ["O", "1b", 0, 0.5, 0.5857], ["O", "2g", 0, 0.252, 0.3577], ["O", "2h", 0.5, 0.0858, 0.2228], ["O", "2h", 0.5, 0.165, 0.777], ["O", "2h", 0.5, 0.3365, 0.7823], ["O", "2h", 0.5, 0.4193, 0.2214]], "relaxed_in": "r²SCAN+rVV10", "starting_structure": "a calculated one from the Materials Project"}, "ground_state": {"method": "r²SCAN+rVV10", "program": "dft", "energy_above_hull_meV_per_atom": 64, "band_gap_eV": 1.69, "magnetic_order": "antiferromagnetic"}, "notes_on_the_results": {"notes": ["With 2% less and more volume (steps of 0.02 in ln V), and the shape and atoms relaxed, in the same magnetic order, the pressure changes by +1.03 and −0.85 GPa, which is a bulk modulus of 47.1 GPa. Each 1% of volume changes a by 0.05%, b by 0.83% and c by 0.13%.", "The r²SCAN+rVV10 gap changes by −31 meV when squeezed and by +24 meV when stretched, so dE/d ln V is 1.37 eV and dE/dP is −29.1 meV per GPa.", "The least direct gap is given no slope, since the cell folds the bands of a smaller one.", "The integral of the spin density's size, which is 0.19 μB per atom, changes by +0.02% when squeezed and by −0.03% when stretched, so d ln m/d ln V is −0.01."]}, "run_times": {"this_property": ["r²SCAN+rVV10 relaxation in a fixed cell, 6 runs (40 atoms, 100 k-points, spin-polarised): from 55 s (1 step) to 2.2 min (5 steps) on 16 vCPUs (AMD EPYC), summing to 9.1 min.", "r²SCAN+rVV10 single point with band energies, 3 runs (40 atoms, 100 k-points, spin-polarised): from 47 s (bands at 42 k-points) to 2.0 min (bands at 39 k-points) on 16 vCPUs (AMD EPYC), summing to 4.1 min.", "Together these used 3.5 vCPU-hours."]}}